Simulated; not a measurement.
{"formula": "Rb2AgF6", "space_group": "C2/m", "property": "band gap", "method": {"name": "HSE06, without phonons or spin–orbit coupling", "program": "dft", "known_error": "We have no test on such magnets, and in our tests on 44 magnetic insulators of 3d metals HSE06 missed the measured gap by 0.7 eV on average."}, "notes": ["Whether the gap is direct is judged in the zone of the magnetic cell, which is twice as large as the crystal's primitive cell and folds its bands.", "The remaining notes are on the crystal's structure and ground state.", "r²SCAN can choose the wrong magnetic order, or give one to a crystal that really has none."], "structure": {"cell": {"a": 10.555, "b": 5.853, "c": 4.801, "beta": 90.04}, "sites": [["Rb", "4i", 0.3285, 0, 0.7148], ["Ag", "2a", 0, 0, 0], ["F", "4i", 0.1721, 0, 0.2212], ["F", "8j", 0.0737, 0.2379, 0.7748]], "relaxed_in": "r²SCAN", "starting_structure": "a calculated one from the Alexandria database"}, "values": {"band_gap_eV": 2.17, "gap_type": "direct", "least_direct_gap_eV": 2.17, "sizes_of_the_largest_moments_within_atomic_spheres_μB": {"Ag": 0.38, "F": 0.24}}, "ground_state": {"method": "r²SCAN", "program": "dft", "energy_above_hull_meV_per_atom": 0, "band_gap_eV": 0.69, "magnetic_order": "antiferromagnetic"}, "run_times": {"this_property": ["HSE06 single point with band energies (18 atoms, 30 k-points, bands at 7 k-points, spin-polarised): 41 s on 16 vCPUs (Intel Xeon)."]}}